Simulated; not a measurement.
{"series": "F, at the vacancy that O137 leaves in a stack of orthorhombic HfO₂(100) on amorphous SiO₂, and in stacks of the same bonding, by the share of Zr among Hf and Zr", "what_changes": "the share of Zr among Hf and Zr", "about": "These values are gathered from the members' own records, and the series may have further members that aren't given here. A pair of members is compared in the methods that have both. The methods disagree on it if two put it in opposite orders, each by more than any stated margin, and it's otherwise too close to tell if one is within that margin. Signs are counted likewise. A percentage is null where the mean size is within the margin. Agreement between methods doesn't show that they're right.", "quantities": [{"quantity": "the binding energy against the free atoms or radicals, in eV, with the Fermi level at mid-gap in the material that each member names", "methods_and_checks": [{"for": ["0%: a vacancy of O, with orthorhombic HfO₂"], "about": "Plane-wave PAW DFT, with waves that fade out about a cutoff of 510 eV and end at 561, the one k-point (¼, ¼, ¼) and 0.01 eV of Gaussian smearing. The meta-GGA r²SCAN and the screened hybrid HSE06 each relaxed all the atoms, at a fixed lattice. The learned potential PET-MAD proposed the forms. Each defect is in its lowest held charge, and a group such as OH is whole unless a note says otherwise. A layer's band edges are calculated apart, in the same functional on a k-mesh, and lined up by the potential at its inner atoms. They are the bulk material's, and lack a thin layer's confinement, though a monolayer's are those of the lone sheet. A crystal's have r²SCAN's shift from spin–orbit coupling, which nothing else has, and a glass's lie in the tails of its bands. Against 10 measured activation energies of H₂'s reaction with dangling bonds and of the H's loss, with zero-point terms, HSE06 was 0.35 eV off on average (16% of their size). That missed our marks, but beat predicting no change between like cases. The others' mean misses were: HISS 0.36 eV (17%), r²SCAN 0.39 eV (18%). At the Si and Ge of a channel, its barriers counted from H₂ in the gas were on average 0.33 eV too low (21%), and its energies to free an H atom 0.48 eV too high (18%). Some of the measured barriers count from H₂ dissolved in the oxide, which could move that first error by 0.1 eV (6%) either way. Those are all in Si, SiGe, SiC or SiO₂, and no other material's, passivant's or step's energy was checked. r²SCAN's anharmonic X–H stretches were on average 2.6% from 12 measured ones, some of them on free surfaces. That failed our check, as it did no better between like cases than predicting no change. Against 10 measured levels of dangling bonds at Si and SiC under SiO₂, HSE06 was 0.58 eV off on average (28% of the gap). That failed our check, as it did no better between like cases than predicting no change. On Si its +1/0 levels were on average 0.31 eV too low (28%), and its 0/−1 levels 0.13 eV too high (12%). On SiC those of a C adatom over a second-layer C, which may not be the measured centre, were 2.01 eV too high (62%). Against 46 measured levels of main-group defects in bulk crystals, placed in the middle of such stacks' channels, HSE06 gave a value for 43, and was 0.13 eV off on average (7% of the gap). That missed our marks, but beat predicting no change between like cases. Against 24 measured levels of transition metals placed likewise, HSE06 was 0.18 eV off on average (13% of the gap). That passed our check. Against 9 measured levels in insulators, which are less surely assigned, HSE06 gave a value for 7, and was 0.54 eV off on average (8% of the insulator's calculated gap), mostly too low. That missed our marks, but beat predicting no change between like cases. Against 36 measured valence offsets at insulators, HSE06 was 0.73 eV off on average (36% of their size), mostly too low. That missed our marks, but beat predicting no change between like cases. HSE06's isotropic hyperfine couplings were a median of 22% from 9 measured ones. That missed our marks, but beat predicting no change between like cases. For orthorhombic HfO₂(100) on amorphous SiO₂, the HSE06 barrier for holes from orthorhombic HfO₂ into amorphous SiO₂, as a mean over its interfaces, is 0.52 eV (52%) under the median of 2 laboratories' measurements."}, {"for": ["50%: a vacancy of O, with orthorhombic Hf₀.₅Zr₀.₅O₂"], "about": "Plane-wave PAW DFT, with waves that fade out about a cutoff of 510 eV and end at 561, the one k-point (¼, ¼, ¼) and 0.01 eV of Gaussian smearing. The meta-GGA r²SCAN and the screened hybrid HSE06 each relaxed all the atoms, at a fixed lattice. The learned potential PET-MAD proposed the forms. Each defect is in its lowest held charge, and a group such as OH is whole unless a note says otherwise. A layer's band edges are calculated apart, in the same functional on a k-mesh, and lined up by the potential at its inner atoms. They are the bulk material's, and lack a thin layer's confinement, though a monolayer's are those of the lone sheet. A crystal's have r²SCAN's shift from spin–orbit coupling, which nothing else has, and a glass's lie in the tails of its bands. Against 10 measured activation energies of H₂'s reaction with dangling bonds and of the H's loss, with zero-point terms, HSE06 was 0.35 eV off on average (16% of their size). That missed our marks, but beat predicting no change between like cases. The others' mean misses were: HISS 0.36 eV (17%), r²SCAN 0.39 eV (18%). At the Si and Ge of a channel, its barriers counted from H₂ in the gas were on average 0.33 eV too low (21%), and its energies to free an H atom 0.48 eV too high (18%). Some of the measured barriers count from H₂ dissolved in the oxide, which could move that first error by 0.1 eV (6%) either way. Those are all in Si, SiGe, SiC or SiO₂, and no other material's, passivant's or step's energy was checked. r²SCAN's anharmonic X–H stretches were on average 2.6% from 12 measured ones, some of them on free surfaces. That failed our check, as it did no better between like cases than predicting no change. Against 10 measured levels of dangling bonds at Si and SiC under SiO₂, HSE06 was 0.58 eV off on average (28% of the gap). That failed our check, as it did no better between like cases than predicting no change. On Si its +1/0 levels were on average 0.31 eV too low (28%), and its 0/−1 levels 0.13 eV too high (12%). On SiC those of a C adatom over a second-layer C, which may not be the measured centre, were 2.01 eV too high (62%). Against 46 measured levels of main-group defects in bulk crystals, placed in the middle of such stacks' channels, HSE06 gave a value for 43, and was 0.13 eV off on average (7% of the gap). That missed our marks, but beat predicting no change between like cases. Against 24 measured levels of transition metals placed likewise, HSE06 was 0.18 eV off on average (13% of the gap). That passed our check. Against 9 measured levels in insulators, which are less surely assigned, HSE06 gave a value for 7, and was 0.54 eV off on average (8% of the insulator's calculated gap), mostly too low. That missed our marks, but beat predicting no change between like cases. Against 36 measured valence offsets at insulators, HSE06 was 0.73 eV off on average (36% of their size), mostly too low. That missed our marks, but beat predicting no change between like cases. HSE06's isotropic hyperfine couplings were a median of 22% from 9 measured ones. That missed our marks, but beat predicting no change between like cases."}], "members": [{"member": "0%: a vacancy of O, with orthorhombic HfO₂", "note": "At mid-gap HSE06 has the charge +2 when bare, and +1 with the passivant. ", "HSE06": 5.51, "HISS": 5.54, "r²SCAN": 6.09}, {"member": "50%: a vacancy of O, with orthorhombic Hf₀.₅Zr₀.₅O₂", "note": "At mid-gap HSE06 has the charge +2 when bare, and +1 with the passivant. ", "HSE06": 5.17, "HISS": 5.21, "r²SCAN": 5.73}], "agreement": {"margin": 0.05, "all methods": {"on_each_member's_sign": {"agree": 2, "disagree": 0}, "on_each_pair's_order": {"agree": 1, "disagree": 0}}, "HISS against HSE06": {"on_each_member's_sign": {"agree": 2, "disagree": 0}, "on_each_pair's_order": {"agree": 1, "disagree": 0}, "mean_difference": 0.035, "mean_absolute_difference_as_percent_of_the_mean_size": 0.7, "mean_absolute_difference_in_changes_between_members_as_percent_of_their_mean_size": 2.9}, "r²SCAN against HSE06": {"on_each_member's_sign": {"agree": 2, "disagree": 0}, "on_each_pair's_order": {"agree": 1, "disagree": 0}, "mean_difference": 0.57, "mean_absolute_difference_as_percent_of_the_mean_size": 10.7, "mean_absolute_difference_in_changes_between_members_as_percent_of_their_mean_size": 5.9}}}, {"quantity": "the energy that passivation takes up, in eV, with atoms exchanged with their elements and the Fermi level at mid-gap in the material that each member names", "methods_and_checks": [{"for": ["0%: a vacancy of O, with orthorhombic HfO₂"], "about": "Plane-wave PAW DFT, with waves that fade out about a cutoff of 510 eV and end at 561, the one k-point (¼, ¼, ¼) and 0.01 eV of Gaussian smearing. The meta-GGA r²SCAN and the screened hybrid HSE06 each relaxed all the atoms, at a fixed lattice. The learned potential PET-MAD proposed the forms. Each defect is in its lowest held charge, and a group such as OH is whole unless a note says otherwise. A layer's band edges are calculated apart, in the same functional on a k-mesh, and lined up by the potential at its inner atoms. They are the bulk material's, and lack a thin layer's confinement, though a monolayer's are those of the lone sheet. A crystal's have r²SCAN's shift from spin–orbit coupling, which nothing else has, and a glass's lie in the tails of its bands. Against 10 measured activation energies of H₂'s reaction with dangling bonds and of the H's loss, with zero-point terms, HSE06 was 0.35 eV off on average (16% of their size). That missed our marks, but beat predicting no change between like cases. The others' mean misses were: HISS 0.36 eV (17%), r²SCAN 0.39 eV (18%). At the Si and Ge of a channel, its barriers counted from H₂ in the gas were on average 0.33 eV too low (21%), and its energies to free an H atom 0.48 eV too high (18%). Some of the measured barriers count from H₂ dissolved in the oxide, which could move that first error by 0.1 eV (6%) either way. Those are all in Si, SiGe, SiC or SiO₂, and no other material's, passivant's or step's energy was checked. r²SCAN's anharmonic X–H stretches were on average 2.6% from 12 measured ones, some of them on free surfaces. That failed our check, as it did no better between like cases than predicting no change. Against 10 measured levels of dangling bonds at Si and SiC under SiO₂, HSE06 was 0.58 eV off on average (28% of the gap). That failed our check, as it did no better between like cases than predicting no change. On Si its +1/0 levels were on average 0.31 eV too low (28%), and its 0/−1 levels 0.13 eV too high (12%). On SiC those of a C adatom over a second-layer C, which may not be the measured centre, were 2.01 eV too high (62%). Against 46 measured levels of main-group defects in bulk crystals, placed in the middle of such stacks' channels, HSE06 gave a value for 43, and was 0.13 eV off on average (7% of the gap). That missed our marks, but beat predicting no change between like cases. Against 24 measured levels of transition metals placed likewise, HSE06 was 0.18 eV off on average (13% of the gap). That passed our check. Against 9 measured levels in insulators, which are less surely assigned, HSE06 gave a value for 7, and was 0.54 eV off on average (8% of the insulator's calculated gap), mostly too low. That missed our marks, but beat predicting no change between like cases. Against 36 measured valence offsets at insulators, HSE06 was 0.73 eV off on average (36% of their size), mostly too low. That missed our marks, but beat predicting no change between like cases. HSE06's isotropic hyperfine couplings were a median of 22% from 9 measured ones. That missed our marks, but beat predicting no change between like cases. For orthorhombic HfO₂(100) on amorphous SiO₂, the HSE06 barrier for holes from orthorhombic HfO₂ into amorphous SiO₂, as a mean over its interfaces, is 0.52 eV (52%) under the median of 2 laboratories' measurements."}, {"for": ["50%: a vacancy of O, with orthorhombic Hf₀.₅Zr₀.₅O₂"], "about": "Plane-wave PAW DFT, with waves that fade out about a cutoff of 510 eV and end at 561, the one k-point (¼, ¼, ¼) and 0.01 eV of Gaussian smearing. The meta-GGA r²SCAN and the screened hybrid HSE06 each relaxed all the atoms, at a fixed lattice. The learned potential PET-MAD proposed the forms. Each defect is in its lowest held charge, and a group such as OH is whole unless a note says otherwise. A layer's band edges are calculated apart, in the same functional on a k-mesh, and lined up by the potential at its inner atoms. They are the bulk material's, and lack a thin layer's confinement, though a monolayer's are those of the lone sheet. A crystal's have r²SCAN's shift from spin–orbit coupling, which nothing else has, and a glass's lie in the tails of its bands. Against 10 measured activation energies of H₂'s reaction with dangling bonds and of the H's loss, with zero-point terms, HSE06 was 0.35 eV off on average (16% of their size). That missed our marks, but beat predicting no change between like cases. The others' mean misses were: HISS 0.36 eV (17%), r²SCAN 0.39 eV (18%). At the Si and Ge of a channel, its barriers counted from H₂ in the gas were on average 0.33 eV too low (21%), and its energies to free an H atom 0.48 eV too high (18%). Some of the measured barriers count from H₂ dissolved in the oxide, which could move that first error by 0.1 eV (6%) either way. Those are all in Si, SiGe, SiC or SiO₂, and no other material's, passivant's or step's energy was checked. r²SCAN's anharmonic X–H stretches were on average 2.6% from 12 measured ones, some of them on free surfaces. That failed our check, as it did no better between like cases than predicting no change. Against 10 measured levels of dangling bonds at Si and SiC under SiO₂, HSE06 was 0.58 eV off on average (28% of the gap). That failed our check, as it did no better between like cases than predicting no change. On Si its +1/0 levels were on average 0.31 eV too low (28%), and its 0/−1 levels 0.13 eV too high (12%). On SiC those of a C adatom over a second-layer C, which may not be the measured centre, were 2.01 eV too high (62%). Against 46 measured levels of main-group defects in bulk crystals, placed in the middle of such stacks' channels, HSE06 gave a value for 43, and was 0.13 eV off on average (7% of the gap). That missed our marks, but beat predicting no change between like cases. Against 24 measured levels of transition metals placed likewise, HSE06 was 0.18 eV off on average (13% of the gap). That passed our check. Against 9 measured levels in insulators, which are less surely assigned, HSE06 gave a value for 7, and was 0.54 eV off on average (8% of the insulator's calculated gap), mostly too low. That missed our marks, but beat predicting no change between like cases. Against 36 measured valence offsets at insulators, HSE06 was 0.73 eV off on average (36% of their size), mostly too low. That missed our marks, but beat predicting no change between like cases. HSE06's isotropic hyperfine couplings were a median of 22% from 9 measured ones. That missed our marks, but beat predicting no change between like cases."}], "members": [{"member": "0%: a vacancy of O, with orthorhombic HfO₂", "note": "At mid-gap HSE06 has the charge +2 when bare, and +1 with the passivant. ", "HSE06": -4.73, "HISS": -4.89, "r²SCAN": -5.23}, {"member": "50%: a vacancy of O, with orthorhombic Hf₀.₅Zr₀.₅O₂", "note": "At mid-gap HSE06 has the charge +2 when bare, and +1 with the passivant. ", "HSE06": -4.39, "HISS": -4.56, "r²SCAN": -4.88}], "agreement": {"margin": 0.05, "all methods": {"on_each_member's_sign": {"agree": 2, "disagree": 0}, "on_each_pair's_order": {"agree": 1, "disagree": 0}}, "HISS against HSE06": {"on_each_member's_sign": {"agree": 2, "disagree": 0}, "on_each_pair's_order": {"agree": 1, "disagree": 0}, "mean_difference": -0.165, "mean_absolute_difference_as_percent_of_the_mean_size": 3.6, "mean_absolute_difference_in_changes_between_members_as_percent_of_their_mean_size": 2.9}, "r²SCAN against HSE06": {"on_each_member's_sign": {"agree": 2, "disagree": 0}, "on_each_pair's_order": {"agree": 1, "disagree": 0}, "mean_difference": -0.495, "mean_absolute_difference_as_percent_of_the_mean_size": 10.9, "mean_absolute_difference_in_changes_between_members_as_percent_of_their_mean_size": 2.9}}}, {"quantity": "the level +1/0 with the passivant, in eV over the valence edge of the material that each member names"}, {"quantity": "the level 0/−1 with the passivant, in eV over the valence edge of the material that each member names"}]}